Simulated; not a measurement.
{"formula": "C3H5CdCl3N2", "space_group": "C2/c", "property": "Bader charges", "method": {"name": "r²SCAN+rVV10, with Bader's analysis of the density", "program": "our DFT code", "known_error": "In our tests on over 100 crystals, our DFT code's and VASP's mean charges of an element differed by 0.01 e in the median, and by about 0.3 e at most, in perchlorates, where our DFT code's match a calculation with all the electrons."}, "notes": ["Sites are numbered by element in the order of the structure's list, and are given only where an element's atoms differ by 0.05 e or more.", "A Bader charge is not an oxidation state: in a salt it's usually smaller, and in an alloy it also counts how the atoms share the space.", "Our own script averages the atoms' charges, and gives any maximum of the density on a bond between two like atoms of a non-metal or metalloid to those atoms.", "The remaining notes are on the crystal's structure and ground state.", "The gap in r²SCAN+rVV10 is typically 20 to 30% too narrow, by our tests."], "values": {"mean_charges_e": {"Cd": 1.22, "C": 0.31, "N": -0.84, "H": 0.31, "Cl": -0.67}, "charges_of_unlike_sites_e": {"C1": 0.44, "C2": 0.02, "C3": 0.48, "H1": 0.54, "H2": 0.15, "H3": 0.13, "H4": 0.54, "H5": 0.18}, "mean_basin_volumes_Å3": {"Cd": 15.8, "C": 11.2, "N": 12.3, "H": 4.7, "Cl": 30.8}}, "structure": {"cell": {"a": 22.792, "b": 3.833, "c": 20.688, "beta": 121.9}, "sites": [["Cd", "8f", 0.2072, 0.0439, 0.2994], ["C", "8f", 0.0145, 0.3982, 0.427], ["C", "8f", 0.0815, 0.3059, 0.4832], ["C", "8f", 0.1236, 0.5697, 0.9583], ["N", "8f", 0.0174, 0.4313, 0.8724], ["N", "8f", 0.0832, 0.4125, 0.8915], ["H", "8f", 0.0214, 0.3187, 0.6776], ["H", "8f", 0.035, 0.3549, 0.0791], ["H", "8f", 0.0987, 0.167, 0.5356], ["H", "8f", 0.0946, 0.2927, 0.8546], ["H", "8f", 0.1786, 0.4165, 0.4833], ["Cl", "8f", 0.0829, 0.0311, 0.2667], ["Cl", "8f", 0.1724, 0.4599, 0.6913], ["Cl", "8f", 0.244, 0.4553, 0.8984]], "relaxed_in": "r²SCAN+rVV10", "starting_structure": "a measured one from the Crystallography Open Database"}, "ground_state": {"method": "r²SCAN+rVV10", "program": "our DFT code", "energy_above_hull_meV_per_atom": 194, "magnetic_order": "none"}, "run_times": {"this_property": ["Our DFT code, r²SCAN+rVV10 single point with Bader charges (56 atoms, 60 k-points): 37 s on 16 vCPUs (AMD EPYC)."]}}